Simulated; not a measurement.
{"formula": "Ni4Ge3Te", "space_group": "Pmm2", "property": "plasma frequency and Fermi velocity", "method": {"name": "r²SCAN", "program": "The DFT code and BoltzTraP2 26.3.1", "known_error": "In our tests on 28 metals, its plasma frequencies missed the measured ones by 13% in the median and were mostly too high, most of all in the magnets Fe and FeSn, at 1.7 and 2.6 times the measured."}, "notes": ["BoltzTraP2 interpolated the bands from 1245 irreducible k-points. The sums over the Fermi surface are at 300 K, without spin–orbit coupling. The plasma frequency is Drude's, unscreened. All electrons are taken to have one mean free path λ, which isn't calculated. Correlations that make electrons heavier are left out."], "values": {"plasma_frequency_eV": 5.17, "rms_fermi_velocity_1e5_m_per_s": 4.79, "resistivity_times_mean_free_path_1e-16_ohm_m2": 10.4, "lowest_plasma_frequency_eV": 4.52, "highest_plasma_frequency_eV": 6.0, "resistivity_times_mean_free_path_along_best_axis_1e-16_ohm_m2": 7.83, "resistivity_times_mean_free_path_along_worst_axis_1e-16_ohm_m2": 12.6}, "structure": {"cell": {"a": 3.712, "b": 4.965, "c": 6.409}, "sites": [["Ni", "2g", 0, 0.2419, 0], ["Ni", "2h", 0.5, 0.2493, 0.4805], ["Ge", "1a", 0, 0, 0.6457], ["Ge", "1b", 0, 0.5, 0.3238], ["Ge", "1c", 0.5, 0, 0.1627], ["Te", "1d", 0.5, 0.5, 0.8246]], "relaxed_in": "r²SCAN", "starting_structure": "a calculated one from the Open Quantum Materials Database"}, "ground_state": {"method": "r²SCAN", "program": "dft", "energy_above_hull_meV_per_atom": 66, "magnetic_order": "none"}, "notes_on_the_results": {"notes": ["The plasma frequency is 6.00 eV along a, 4.88 along c and 4.52 along b, with a root mean square of 5.17. On their own k-mesh, these sums have 0.66 states per eV and atom at the Fermi level.", "The resistivity times λ is 7.83 × 10⁻¹⁶ Ω m² along a, 12.3 along b and 12.6 along c, with a harmonic mean of 10.4.", "The remaining notes are on the crystal's structure and ground state.", "The crystal's relaxation began in space group Pm with 8 atoms in the primitive cell, and ended within 0.03 Å of the higher symmetry of space group Pmm2."]}, "run_times": {"this_property": ["r²SCAN single point with band energies, 5 runs (8 atoms, 378 k-points): from 9 s (bands at 180 k-points) to 28 s (bands at 1,245 k-points) on 16 vCPUs (AMD EPYC), summing to 82 s.", "BoltzTraP2, band interpolation and Boltzmann transport, 3 runs (8 atoms, 7 bands): from 10 s (180 irreducible k-points) to 14 s (1,245 irreducible k-points) on 4 vCPUs (Intel Xeon), summing to 37 s.", "Together these used 24 vCPU-minutes."]}}